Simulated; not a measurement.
{"formula": "CuFeCm2O6", "space_group": "P2_1/c", "property": "relaxed structure and formation energy", "method": {"name": "r²SCAN+U (U = 3 eV on Cu and 2.5 eV on Fe)", "program": "dft", "known_error": "On oxides, oxysalts and halides of mono- and divalent Cu in our tests, each left out of the fit of its elements' energies, it missed measured formation enthalpies by 0.02 eV per atom on average."}, "notes": ["DFT took every step of the relaxation. No distortion of lower symmetry was looked for, except any that an order of spins or orbitals brings, so the crystal may be unstable against one.", "The values with spin–orbit coupling rest on a further run, with no atom moved and the spins started along c. All the others leave it out. With Pa to Cm we haven't tested the coupling's effect on the formation energy against measurement, and it can differ much between functionals and between programs.", "The hull is built from a list of measured and predicted phases of these elements, in the same method. Most of those were relaxed by a learned potential and then loosely by DFT, which in a few left the potential's cell as it was.", "The energies of the metals with a U, and of O₂, F₂ and Cl₂, each have a shift that is fitted to measured formation enthalpies.", "The density takes Cm's mass number as 247.", "A label such as O1 counts that element's sites, in the structure's order.", "Our list of phases has no other structure of this formula, so none was compared.", "Nearly all the compounds of Cm from which the hull is built are copies of like elements' compounds, so a missing competing phase is likelier than usual.", "Curium has no stable isotope, so this crystal is radioactive.", "Its two gaps alone don't show whether spin–orbit coupling has inverted the bands.", "In our tests on ten oxides and oxychlorides of divalent Cu, the gap in r²SCAN with a U missed measured ones by 0.4 eV on average, and was from 1.0 too narrow to 0.4 too wide.", "With spin–orbit coupling a gap in r²SCAN+U is usually too narrow, unless the bands are inverted, so it needn't be nearer the real one than the gap without.", "r²SCAN+U can choose the wrong magnetic order, or give one to a crystal that really has none.", "Where Cu is beyond divalent, the gap and the moments can be false: r²SCAN with a U gave both to LaCuO₃, whose films are paramagnetic metals (Wang et al., arXiv:2504.07369, 2025)."], "structure": {"cell": {"a": 5.386, "b": 5.576, "c": 9.407, "beta": 125.1}, "sites": [["Cu", "2a", 0, 0, 0], ["Fe", "2d", 0.5, 0, 0.5], ["Cm", "4e", 0.2638, 0.0571, 0.7497], ["O", "4e", 0.1623, 0.0231, 0.2512], ["O", "4e", 0.253, 0.7037, 0.0465], ["O", "4e", 0.3443, 0.2074, 0.0475]], "relaxed_in": "r²SCAN+U (U = 3 eV on Cu and 2.5 eV on Fe)", "before_relaxation": {"source": "a guess, made by putting other elements into another crystal's structure, with its cell estimated from like compounds, by learned potentials and a fit to DFT's volumes", "space_group": "P2_1/c", "cell": {"a": 5.421, "b": 5.472, "c": 9.343, "beta": 125.08}, "sites": [["Cu", "2a", 0, 0, 0], ["Fe", "2d", 0.5, 0, 0.5], ["Cm", "4e", 0.2654, 0.0638, 0.7497], ["O", "4e", 0.154, 0.0286, 0.2507], ["O", "4e", 0.2545, 0.6987, 0.0501], ["O", "4e", 0.352, 0.2036, 0.0506]]}}, "values": {"formation_energy_eV_per_atom": -2.437, "energy_above_hull_meV_per_atom": 26, "band_gap_eV": 0.64, "gap_is_direct": false, "least_direct_gap_eV": 0.73, "density_g_per_cm3": 10.2, "volume_Å3_per_atom": 11.56, "magnetic_order": "ferrimagnetic", "kind_of_order_is_decided_in_this_method": true, "net_moment_μB_per_formula_unit": 3.0, "formation_energy_with_spin_orbit_eV_per_atom": -2.423, "band_gap_with_spin_orbit_eV": 0.35, "dimensions_of_bonding": 3, "is_polar": false, "nearest_neighbours_Å": {"Fe–O": 1.98, "Cu–O": 2.0, "Cm–O": 2.33}, "neighbours": {"Cu": "6 O (2 at 2.00, 2 at 2.01 and 2 at 2.02 Å) [CuO₆ octahedron]", "Fe": "6 O (4 at 1.98 and 2 at 2.00 Å) [FeO₆ octahedron]", "Cm": "8 O at 2.33 to 2.71 Å [1 more O at 3.13 Å]", "O1": "1 Fe at 1.98 Å, 1 Cu at 2.00 Å (Fe–O–Cu 151°) and 2 Cm at 2.33 and 2.41 Å", "O2": "1 Fe at 1.98 Å, 1 Cu at 2.02 Å (Fe–O–Cu 151°) and 3 Cm (1 at 2.38, 1 at 2.55 and 1 at 2.69 Å)", "O3": "1 Fe at 2.00 Å, 1 Cu at 2.01 Å (Fe–O–Cu 151°) and 3 Cm (1 at 2.37, 1 at 2.55 and 1 at 2.71 Å)"}, "shortest_distances_of_other_pairs_Å": {"Cu–Cm": 3.13, "Fe–Cm": 3.13, "Cm–Cm": 3.77, "Cu–Fe": 3.85}, "lowest_mixture_of_other_formulas": [{"formula": "FeCmO3", "space_group": "Pnma", "share_of_atoms": 0.5, "formation_energy_eV_per_atom": -2.718, "structure_is_by_analogy": true}, {"formula": "Cu2CmO4", "space_group": "C2/c", "share_of_atoms": 0.35, "formation_energy_eV_per_atom": -1.815, "structure_is_by_analogy": true}, {"formula": "CmO2", "space_group": "Fm-3m", "share_of_atoms": 0.15, "formation_energy_eV_per_atom": -3.125}], "energy_above_that_mixture_meV_per_atom": 26}, "notes_on_the_results": {"notes": ["Through its 6 O, Cu shares faces with 2 Cm, edges with 4 Cm, and corners with 6 Fe and 2 Cm. Through its 6 O, Fe shares faces with 2 Cm, edges with 4 Cm, and corners with 6 Cu and 2 Cm. Through its 8 O, Cm shares faces with 1 Cu and 1 Fe, edges with 2 Cu, 2 Fe and 4 Cm, and corners with 1 Cu, 1 Fe and 6 Cm.", "The formation energy is relative to Cu's fitted energy, Fe's fitted energy, antiferromagnetic distorted double hcp Cm and O₂'s fitted energy.", "The relaxed crystal is itself among the listed phases, one built by analogy with a form of Pr₂CuFeO₆.", "Occupations of the d shells' natural orbitals, out of 1 for each spin, with U = 3 eV on Cu and 2.5 eV on Fe: Cu, majority 1.00 × 2, 0.99 × 3 and minority 1.00 × 3, 0.60, 0.58; Fe, majority 1.00 × 3, 0.96, 0.95 and minority 0.29 × 2, 0.12, 0.11, 0.10.", "The band gap is indirect, from the zone-boundary point k = (0, 0.5, 0.5) to a point near k = (0.38, 0.38, −0.34). Both edges of the gap belong to the majority spin. The least direct gap within one spin lies at the zone-boundary point k = (0, 0.5, 0.5). Here k is in the reciprocal axes of the conventional cell."]}, "run_times": {"relaxation_and_ground_state": ["r²SCAN+U single point, 2 runs (20 atoms, 36 k-points, spin-polarised): 1.9 min each on 4 vCPUs (Intel Xeon).", "r²SCAN+U single point, 39 runs (spin-polarised): from 15 s (20 atoms, 60 k-points, light settings) to 2.8 min (40 atoms, 36 k-points, light settings) on 16 vCPUs, summing to 43 min.", "r²SCAN+U relaxation, 2 runs (20 atoms, 90 k-points, spin-polarised): 3.0 min (8 steps) and 4.7 min (6 steps) on 16 vCPUs (Intel Xeon).", "r²SCAN+U single point with band energies, 4 runs (20 atoms, spin-polarised): from 63 s (60 k-points, bands at 17 k-points) to 3.0 min (180 k-points, bands at 52 k-points) on 16 vCPUs, summing to 8.1 min.", "r²SCAN+U+SOC single point with band energies, 2 runs (20 atoms, 60 k-points): 7.2 min (bands at 17 k-points) and 48 min (with a search for the band edges over many further k-points) on 16 vCPUs (Intel Xeon).", "Together these used 31 vCPU-hours."]}}